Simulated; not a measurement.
{"material": "amorphous SiO₂/largely crystalline HfO₂ with an oxide layer of 75% Al and 25% Pb", "family": "dipole layers between amorphous silica and largely crystalline hafnia", "design": {"dopant": "Pb", "codopant": "Al", "share": 75}, "added_cations_1e14_per_cm2": {"Al": 5.44, "Pb": 1.81}, "method": "Learned potentials made this structure. NEP89 quenched the two films, and PET-MAD relaxed them, and then, with every mass set to 25 u, melted the middle of the stack at 5000 K, held it at 3200 K for 4.5 ps, cooled it to 1400 K in 9 ps and then to 100 K, and relaxed it. r²SCAN at 500 eV (PAW, Γ point, dipole correction) then relaxed it for up to 12 steps, towards 0.12 eV/Å. Atoms tagged 0 stayed where the potentials put them, and those tagged 2 moved as one body. The undoped stacks' and crystalline oxides' values were calculated beforehand in the DFT code, with the same PAW files. A threshold shift is the vacuum step of a blank, which is the same stack with a layer of HfO₂, less this stack's.", "check_against_measurements": "This method missed its check: for six elements, differences between mean shifts were 0.32 V off, where 0.25 was allowed and predicting no change gives 0.44. That supports a large change's direction, and not its size. The other quantities are unchecked. Measured with Al alone, in other stacks: +40 mV for each 10¹⁴/cm² (Suarez-Segovia et al., IEEE Electron Device Letters), and +0.12 V for 0.56 nm of its oxide (Zheng et al., IEEE Transactions on Electron Devices, 2022). No measured shift was compared for Pb.", "limits": "There is no silicon channel, gate metal or fixed charge, and the layer was put at the interface by hand. The potentials have no explicit long-range electrostatics. PET-MAD's energies favour large dipoles more than r²SCAN's do, so it probably exaggerates differences between layers. The slab's free faces can set its gap. The melt's height is fixed by an assumed volume for each oxide, which the added thickness mostly repeats.", "note": "This is one small glass. Its step scatters from glass to glass by 0.6 to 1.2 V, depending on the layer, so only the mean of many is a prediction. A state's shares are as the DFT code divides it among the atoms, and another division would give other shares.", "zero_of_the_shifts": "The blank only adds HfO₂ to HfO₂, which should shift nothing, yet its vacuum step lies 0.26 ± 0.05 V from that of the stack with no layer, for an unknown cause. So the zero of these shifts is unsure by about that much, and those from the blank were mostly more negative than the measured ones. This layer's mean shift is negative from the blank and positive from the stack with no layer, so the calculation doesn't show which way it moves a threshold.", "threshold_shift_of_all_cells_V": {"mean": -0.208, "standard_error": 0.081, "cells": 128, "mean_from_the_stack_with_no_layer": 0.057}, "r2SCAN": {"vacuum_step_hafnia_less_silica_eV": -1.321, "slab_gap_eV": 4.072, "highest_filled_state_shares": {"O": 0.95, "Si": 0.01, "Hf": 0.02, "Al": 0.02, "Pb": 0.0}, "lowest_empty_state_shares": {"O": 0.39, "Si": 0.0, "Hf": 0.6, "Al": 0.0, "Pb": 0.0}, "threshold_shift_V": -0.306, "largest_force_left_eV_per_angstrom": 0.066, "dopants": {"Al": {"effective_coordination_number": 4.17, "oxygen_bond_angstrom": 1.791, "share_of_its_oxygens_on_Si": 0.33, "share_of_its_oxygens_on_Hf": 0.57}, "Pb": {"effective_coordination_number": 3.69, "oxygen_bond_angstrom": 2.433, "share_of_its_oxygens_on_Si": 0.44, "share_of_its_oxygens_on_Hf": 0.33}}, "Si_O_Si_bridges": 42, "oxygens_on_one_Si": 12, "O_O_bonds": 0}, "structure_from_the_learned_potentials": {"cell_angstrom": [10.5, 10.5, 29.0], "elements": "O O O Si O Si Si Si O O O O O O Si O Si Si O O O O O O Si O Si O O Si Si Si O Si O O O Si Si O O O O O O O O Si O O O Si O Si O O O O O O Si O Si O Si O Si O Si O Si O O O O O O O Hf O O O O O O Hf Hf Hf O Hf O Hf O O Hf O O O O O O O O O O Hf O O Hf O O O O Hf O Hf Hf O O O O Hf O Hf O O Hf O O O Hf Hf O O Hf Hf Hf Hf O Hf Hf O O Hf O O Al Pb Al Al Pb O Al O Al O O Al O O O O O", "tags": "1010001111111110011110001100010101011111001110111010111000000010011100001121121121221222111112221212112112221122111122222121122111112122222122211111111111111111111", "positions_angstrom": [[3.385, 9.212, 11.919], [4.009, 0.845, 5.918], [4.198, 2.196, 18.522], [4.506, 9.771, 6.033], [3.148, 3.468, 6.386], [2.521, 4.906, 6.982], [3.211, 5.064, 9.966], [9.187, 2.943, 9.458], [5.306, 0.309, 12.629], [9.903, 6.337, 11.209], [7.132, 2.029, 13.554], [1.3, 9.781, 13.81], [1.843, 5.608, 10.582], [8.562, 7.731, 12.917], [5.791, 1.186, 13.974], [4.399, 2.02, 8.278], [7.486, 9.611, 6.225], [4.095, 2.204, 9.869], [4.707, 2.328, 14.398], [3.55, 0.866, 10.57], [8.781, 9.829, 14.765], [7.993, 0.663, 6.083], [10.472, 0.589, 6.468], [8.596, 8.468, 5.81], [4.491, 10.258, 11.312], [6.389, 4.813, 9.57], [9.773, 7.464, 6.366], [3.448, 8.718, 5.322], [9.188, 4.302, 8.496], [4.351, 0.715, 19.18], [3.411, 1.947, 6.981], [6.56, 3.643, 10.692], [0.634, 7.739, 5.477], [10.267, 2.789, 12.305], [2.069, 1.305, 7.639], [3.375, 8.116, 14.22], [1.491, 7.461, 12.52], [8.64, 7.374, 11.368], [0.966, 6.826, 11.14], [7.922, 2.902, 10.418], [2.666, 6.396, 6.274], [0.243, 10.16, 8.864], [9.008, 8.561, 10.274], [3.172, 3.473, 10.237], [10.153, 1.35, 13.005], [9.349, 5.873, 6.294], [5.508, 9.679, 10.105], [2.331, 8.739, 13.117], [1.076, 8.024, 10.056], [8.902, 1.745, 8.362], [5.49, 2.476, 10.597], [9.834, 4.478, 7.007], [4.434, 5.924, 10.683], [7.486, 3.592, 13.387], [10.334, 2.785, 10.624], [1.863, 9.152, 7.162], [10.144, 7.732, 7.943], [6.03, 9.548, 5.452], [9.42, 3.087, 6.202], [0.948, 4.583, 7.156], [9.185, 1.55, 6.762], [3.348, 5.159, 8.339], [5.919, 6.284, 10.055], [7.209, 9.273, 7.788], [2.166, 7.961, 6.048], [5.869, 6.12, 18.048], [10.316, 8.651, 9.28], [6.559, 4.258, 12.199], [1.078, 0.036, 7.524], [4.611, 9.432, 7.631], [5.838, 8.989, 8.586], [5.655, 7.423, 8.974], [6.808, 3.321, 17.87], [9.994, 4.084, 16.224], [1.756, 4.264, 23.626], [8.492, 7.774, 19.317], [8.55, 4.472, 19.871], [4.194, 0.755, 23.675], [10.126, 0.747, 18.047], [8.359, 0.722, 19.585], [1.791, 2.518, 21.669], [0.798, 9.388, 17.941], [1.754, 0.764, 23.622], [7.007, 7.759, 23.626], [3.11, 0.803, 20.23], [5.632, 4.258, 22.152], [0.384, 4.261, 22.15], [8.3, 6.007, 23.25], [0.789, 4.209, 19.9], [7.657, 2.684, 19.603], [4.272, 5.513, 14.543], [1.954, 6.091, 19.581], [8.356, 5.742, 17.7], [4.197, 4.257, 23.676], [5.632, 0.756, 22.153], [9.445, 0.76, 23.678], [9.719, 7.508, 15.892], [1.793, 9.509, 21.668], [7.045, 7.936, 15.33], [9.448, 4.259, 23.676], [8.675, 9.72, 17.505], [0.724, 7.801, 20.067], [9.763, 2.512, 21.86], [5.891, 4.202, 20.006], [2.46, 3.33, 15.482], [8.298, 9.507, 23.251], [9.768, 9.512, 21.862], [4.515, 2.507, 21.862], [7.372, 9.506, 19.367], [4.859, 4.186, 16.706], [7.042, 6.01, 21.667], [9.766, 6.01, 21.857], [3.785, 9.918, 18.364], [6.808, 4.866, 16.609], [5.97, 7.83, 19.997], [9.91, 4.472, 18.142], [8.297, 2.509, 23.253], [4.517, 9.506, 21.86], [7.043, 9.504, 21.669], [7.007, 4.261, 23.623], [1.756, 7.758, 23.62], [0.861, 4.275, 14.819], [1.793, 6.006, 21.664], [9.934, 7.873, 17.743], [0.637, 6.159, 18.065], [4.517, 6.007, 21.86], [0.381, 0.763, 22.152], [1.433, 1.967, 17.97], [5.796, 0.602, 19.899], [9.318, 2.565, 18.354], [1.96, 9.481, 19.609], [2.236, 2.659, 19.58], [9.448, 7.757, 23.672], [0.566, 0.582, 19.969], [0.384, 7.758, 22.148], [5.635, 7.756, 22.153], [3.048, 6.006, 23.248], [3.047, 2.509, 23.251], [4.197, 7.756, 23.676], [7.264, 6.106, 19.555], [3.048, 9.506, 23.25], [7.04, 2.508, 21.67], [7.004, 0.758, 23.623], [4.74, 7.934, 18.159], [7.175, 4.481, 14.716], [6.132, 0.207, 15.214], [3.09, 6.688, 15.234], [2.442, 1.067, 16.019], [7.259, 9.635, 16.059], [8.7, 8.077, 14.601], [5.594, 7.244, 13.589], [3.256, 4.476, 19.158], [4.875, 3.899, 18.491], [0.994, 3.638, 12.927], [10.284, 0.205, 14.33], [3.624, 7.231, 16.787], [7.118, 6.833, 11.022], [4.131, 3.819, 15.129], [6.254, 9.261, 17.666], [9.025, 3.72, 12.932], [0.178, 0.884, 15.953], [3.21, 7.673, 19.516], [1.529, 6.023, 15.048]]}, "structure_after_r2SCAN": {"cell_angstrom": [10.5, 10.5, 29.0], "elements": "O O O Si O Si Si Si O O O O O O Si O Si Si O O O O O O Si O Si O O Si Si Si O Si O O O Si Si O O O O O O O O Si O O O Si O Si O O O O O O Si O Si O Si O Si O Si O Si O O O O O O O Hf O O O O O O Hf Hf Hf O Hf O Hf O O Hf O O O O O O O O O O Hf O O Hf O O O O Hf O Hf Hf O O O O Hf O Hf O O Hf O O O Hf Hf O O Hf Hf Hf Hf O Hf Hf O O Hf O O Al Pb Al Al Pb O Al O Al O O Al O O O O O", "tags": "1010001111111110011110001100010101011111001110111010111000000010011100001121121121221222111112221212112112221122111122222121122111112122222122211111111111111111111", "positions_angstrom": [[3.532, 9.101, 11.773], [4.009, 0.845, 5.918], [4.576, 1.999, 18.17], [4.506, 9.771, 6.033], [3.148, 3.468, 6.386], [2.521, 4.906, 6.982], [3.285, 5.016, 9.958], [9.268, 2.928, 9.411], [5.495, 0.181, 12.543], [10.002, 6.256, 11.034], [7.379, 1.967, 13.318], [1.55, 9.753, 13.658], [1.933, 5.564, 10.581], [8.634, 7.504, 12.794], [6.078, 1.095, 13.802], [4.399, 2.02, 8.278], [7.486, 9.611, 6.225], [4.162, 2.17, 9.873], [4.975, 2.209, 14.203], [3.642, 0.84, 10.599], [9.039, 9.658, 14.526], [7.993, 0.663, 6.083], [10.472, 0.589, 6.468], [8.596, 8.468, 5.81], [4.608, 10.205, 11.259], [6.427, 4.744, 9.422], [9.773, 7.464, 6.366], [3.448, 8.718, 5.322], [9.188, 4.302, 8.496], [4.738, 0.516, 18.82], [3.411, 1.947, 6.981], [6.653, 3.608, 10.573], [0.634, 7.739, 5.477], [10.495, 2.641, 12.1], [2.069, 1.305, 7.639], [3.557, 7.985, 14.036], [1.527, 7.445, 12.43], [8.728, 7.258, 11.233], [1.046, 6.797, 11.043], [8.044, 2.889, 10.412], [2.666, 6.396, 6.274], [0.243, 10.16, 8.864], [9.083, 8.535, 10.266], [3.255, 3.437, 10.253], [10.299, 1.187, 12.74], [9.349, 5.873, 6.294], [5.623, 9.703, 10.056], [2.505, 8.64, 12.98], [1.164, 7.996, 9.965], [8.902, 1.745, 8.362], [5.6, 2.427, 10.524], [9.834, 4.478, 7.007], [4.538, 5.841, 10.648], [7.75, 3.527, 13.143], [10.506, 2.705, 10.434], [1.863, 9.152, 7.162], [10.144, 7.732, 7.943], [6.03, 9.548, 5.452], [9.42, 3.087, 6.202], [0.948, 4.583, 7.156], [9.185, 1.55, 6.762], [3.348, 5.159, 8.339], [5.978, 6.214, 9.948], [7.209, 9.273, 7.788], [2.166, 7.961, 6.048], [6.274, 5.968, 17.734], [10.369, 8.644, 9.262], [6.726, 4.244, 12.065], [1.078, 0.036, 7.524], [4.611, 9.432, 7.631], [5.838, 8.989, 8.586], [5.655, 7.423, 8.974], [7.175, 3.102, 17.546], [10.272, 3.9, 15.939], [2.16, 4.072, 23.275], [8.892, 7.596, 19.037], [8.935, 4.284, 19.557], [4.599, 0.563, 23.325], [10.481, 0.57, 17.747], [8.754, 0.539, 19.291], [2.195, 2.325, 21.318], [1.186, 9.218, 17.602], [2.159, 0.572, 23.271], [7.412, 7.566, 23.276], [3.518, 0.603, 19.892], [6.037, 4.066, 21.802], [0.788, 4.069, 21.799], [8.705, 5.815, 22.899], [1.192, 4.02, 19.567], [8.042, 2.497, 19.271], [4.496, 5.362, 14.237], [2.374, 5.895, 19.231], [8.748, 5.567, 17.416], [4.602, 4.065, 23.326], [6.036, 0.564, 21.803], [9.849, 0.568, 23.327], [10.069, 7.348, 15.625], [2.197, 9.317, 21.317], [7.327, 7.793, 15.174], [9.852, 4.067, 23.325], [9.038, 9.53, 17.233], [1.123, 7.616, 19.704], [10.168, 2.32, 21.509], [6.275, 4.005, 19.668], [2.753, 3.192, 15.263], [8.703, 9.315, 22.901], [10.173, 9.32, 21.512], [4.92, 2.315, 21.512], [7.759, 9.331, 19.069], [5.227, 4.063, 16.415], [7.447, 5.818, 21.316], [10.171, 5.817, 21.506], [4.152, 9.725, 18.006], [7.197, 4.689, 16.349], [6.36, 7.65, 19.668], [10.295, 4.29, 17.856], [8.702, 2.317, 22.902], [4.921, 9.314, 21.509], [7.448, 9.311, 21.318], [7.411, 4.069, 23.272], [2.161, 7.566, 23.269], [1.148, 4.088, 14.562], [2.198, 5.814, 21.313], [10.329, 7.691, 17.475], [1.035, 5.964, 17.739], [4.922, 5.815, 21.509], [0.786, 0.57, 21.802], [1.806, 1.776, 17.64], [6.176, 0.41, 19.554], [9.704, 2.386, 18.058], [2.36, 9.296, 19.258], [2.626, 2.451, 19.238], [9.853, 7.565, 23.322], [0.98, 0.406, 19.637], [0.788, 7.566, 21.797], [6.04, 7.564, 21.802], [3.452, 5.814, 22.898], [3.451, 2.316, 22.9], [4.601, 7.564, 23.326], [7.667, 5.939, 19.234], [3.453, 9.313, 22.9], [7.445, 2.315, 21.319], [7.408, 0.566, 23.272], [5.128, 7.74, 17.836], [7.502, 4.456, 14.446], [6.484, 0.142, 15.034], [3.338, 6.514, 14.979], [2.735, 0.875, 15.654], [7.579, 9.508, 15.83], [8.961, 7.901, 14.427], [5.882, 7.106, 13.413], [3.651, 4.278, 18.833], [5.259, 3.687, 18.171], [1.29, 3.383, 12.7], [10.489, 0.094, 14.092], [3.956, 7.0, 16.521], [7.229, 6.728, 10.855], [4.414, 3.707, 14.893], [6.606, 9.129, 17.398], [9.303, 3.638, 12.723], [0.427, 0.784, 15.681], [3.618, 7.488, 19.205], [1.785, 5.844, 14.774]]}, "run_times": ["melt and quench of 2 cells with the learned potential PET-MAD, 64 runs (163 atoms): 2,264 to 5,360 s each on 4 vCPUs (AMD EPYC, Intel Xeon).", "r²SCAN relaxation, 128 runs (163 atoms): 98 to 851 s each on 16 vCPUs (AMD EPYC, Intel Xeon).", "HSE06 single point, 4 runs (163 atoms): 408 to 839 s each on 16 vCPUs (AMD EPYC, Intel Xeon)."]}